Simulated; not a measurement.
{"subject": "Diffusion of one Co adatom on two layers of pseudomorphic Ti on Ta(110)", "series": ["Adatoms on two layers of pseudomorphic Ti on Ta(110), in which the adatom changes", "Co adatoms on Ta(110), with a pseudomorphic cap beneath them, in which the cap changes"], "substrate": "The cell has Ta₄₈Ti₃₂ and one adatom, in 11.37 × 11.37 Å at 109°, and is 24.7 Å high. It was cut from the bcc crystal (a = 3.281 Å in PBEsol), with close-packed rows along x, and its lowest 32 atoms are held. The added element's arrangement is a chosen model, begun on the sites that continue the metal's own stacking, and wasn't compared with others, such as mixed, clustered or misfitted ones. The clean slab was relaxed in each semilocal method, also from one random shake, which found nothing lower by over 0.02 eV. No other reconstruction was tried, whatever the real face does.", "method": {"PBEsol": "Plane-wave PAW in the DFT code, with a cutoff of 420 eV (the middle of a smooth one), 3 × 3 k-points centred on Γ, Gaussian smearing of 0.15 eV extrapolated to zero, and a dipole correction. Spin is collinear, with a free moment. Each site and saddle is converged to 0.03 eV/Å on DFT's own forces, and each saddle's DFT curvature along its path is negative or nearly zero, unless a doubt says otherwise. Forces had an SCF tolerance of 1e-6 eV an atom, which is looser than the default. Each energy had the default, and the program's search for lower electronic states. In a magnetic slab that search keeps the order of the slab's moments.", "r²SCAN+rVV10": "Converged in the same way at its own lattice constant (+0.4%), with a cutoff of 510 eV. Its points began at PBEsol's, and it had no search of its own for other sites or paths.", "RPBE": "Converged in the same way at its own lattice constant (+1.8%), with a cutoff of 420 eV. Its points began at PBEsol's, and it had no search of its own for other sites or paths.", "search": "The learned potential PET-OMat-S v1.0.0, corrected to this case's 30 PBEsol points, proposed the structures. From 8 unlike places it found 1 site and traced 2 paths between sites, and 2 exchanges with one surface atom, of which DFT followed the lowest if it came within about 0.6 eV of the hops. Every energy here is DFT's, but which sites a saddle joins, and the stability of each point in other directions, rest on that corrected potential.", "left_out": "The energies have no zero-point or thermal part, and no spin–orbit coupling. The cell is neutral, and the surface has no defects but those named."}, "known_errors": ["No measurement on a strained, capped, alloyed or partly covered metal was compared. Against 87 measured barriers on flat faces, mostly of metals, r²SCAN+rVV10's median error is 26% (0.08 eV), more often too high than too low, which misses our mark of 20%. Between cases that share an adatom or a substrate and differ by over 0.1 eV, it has the right order in 169 of 186 pairs, with a mean error of 47% of the mean difference. The measurements have errors too, and those of different laboratories sometimes differ severalfold. On the 67 that all three have, the median errors are 25% in r²SCAN+rVV10, 26% in PBEsol and 19% in RPBE.", "Against 26 measured adsorption energies of metal atoms, nearly all on metals, r²SCAN+rVV10's median error is 26% (0.53 eV; always guessing the measured median gives 15%), and it binds too strongly in 21. That misses our mark of 10%.", "A harder search from other starts, begun on another potential, was made for 24 random cases of this sort. It changed none of 31 barriers by over 0.03 eV, and 2 more had a value in only one of the searches. Rearranged structures are only met by chance, and it met one over 0.1 eV below the usual search's lowest in 1 of those cases. In one its lowest site was 1.6 eV (20%) higher.", "In 15 random cases on flat metals, two more layers with a finer k-mesh and more vacuum changed barriers by a mean of 0.01 eV (2% of their mean size) and at most 0.03 eV, and adsorption energies by a mean of 0.04 eV (1% or less of their mean size) and at most 0.14 eV. In 1 case the larger cell gave no barrier. In one more the two cells' lowest sites were unlike structures, 2.8 eV apart.", "In 11 random cases on flat metals, a wider cell changed barriers by a mean of 0.01 eV (3% of their mean size) and at most 0.07 eV, and adsorption energies by a mean of 0.04 eV (1% of their mean size) and at most 0.11 eV. In one more the two cells' lowest sites were unlike structures, 1.1 eV apart."], "meanings": "An adsorption energy is from the clean slab and the free atom, and is negative where the atom binds. A barrier for hopping is the highest saddle on the lowest route that was found from the adatom's lowest site to a copy of it, less that site's energy. A structure counts as rearranged, and not as a site, if an atom of the slab has left its place, or if the adatom lies over 2 Å below where it would touch the slab from above (by covalent radii). In an exchange the adatom takes a surface atom's place, and that atom becomes the adatom. Its barrier also counts from the lowest site.", "energies_eV": {"barrier for hopping, in the easiest direction": {"PBEsol": 0.302, "r²SCAN+rVV10": 0.303, "RPBE": 0.269}, "barrier for exchange with a surface atom": {"PBEsol": 0.576, "r²SCAN+rVV10": 0.782, "RPBE": 0.782}, "adsorption energy": {"PBEsol": -5.52, "r²SCAN+rVV10": -4.446, "RPBE": -4.21}}, "agreement_between_methods": ["The barrier for hopping spans 0.034 eV among these 3 methods, or 12% of their mean size.", "The adsorption energy spans 1.310 eV among these 3 methods, or 28% of their mean size.", "Of the easiest hop and exchange, the easiest hop is lower in PBEsol, r²SCAN+rVV10 and RPBE.", "They agree on the sign of each energy that more than one of them gives."], "rates_per_second": {"about": "At 25, 100, 250 and 400 °C, for crossing one copy of that saddle from the site that its barrier counts from, by transition-state theory with no tunnelling or recrossing. Every method takes PBEsol's prefactors, which treat the adatom alone, on a held slab, as a quantum harmonic oscillator. The prefactors haven't been checked against measurements, and an error of 0.1 eV in a barrier changes a rate 49-fold at 25 °C and 5.6-fold at 400 °C.", "hopping, in the easiest direction": {"prefactor": "2.4e12, 2.4e12, 2.4e12, 2.4e12 (from vibrations of 2.2, 3.7 and 7.1 THz at the site, and 3.4 and 7.1 THz across the saddle)", "PBEsol": "1.9e7, 2.0e8, 2.9e9, 1.3e10", "r²SCAN+rVV10": "1.8e7, 1.9e8, 2.9e9, 1.3e10", "RPBE": "6.8e7, 5.6e8, 6.1e9, 2.3e10", "fastest_over_slowest": "3.8, 2.9, 2.1, 1.8"}, "exchange with a surface atom": {"prefactor": "2.4e12, 2.4e12, 2.4e12, 2.4e12 (assumed to be that for hopping in the easiest direction, so these rates may be tenfold off or more)", "PBEsol": "4.4e2, 4.0e4, 6.7e6, 1.2e8", "r²SCAN+rVV10": "1.5e-1, 6.6e1, 7.0e4, 3.3e6", "RPBE": "1.5e-1, 6.6e1, 7.0e4, 3.3e6", "fastest_over_slowest": "3.0e3, 6.1e2, 96, 35"}}, "routes_in_PBEsol": {"barrier for hopping, in the easiest direction": "Routes of this height span the whole plane. On the corrected potential one of them has 1 move, of 2.8 Å, and advances by (-2.8, 0.0) Å.", "barrier for exchange with a surface atom": "On the corrected potential the Ti atom that is pushed out ends 2.3 Å from where the adatom was, along [001]."}, "sites_and_saddles_in_PBEsol": {"lowest site": {"place": "0.2 Å from a long bridge (the lattice's own site)", "nearest_neighbours_A": "2 Ti at 2.23, 1 Ti at 2.48", "height_over_the_clean_slab's_outermost_atom_A": 1.53, "most_displaced_atom_of_the_slab": "Ti, by 0.17 Å", "adatom's_Bader_charge_e": -0.96, "adatom's_Hirshfeld_moment_muB_along_the_top_layer's": 0.0, "change_in_the_work_function_eV": -0.05, "atoms_around_the_adatom_A": "Co 0.00 0.00 0.00; Ti -0.70 -1.41 -1.58; Ti 1.10 1.13 -1.58; Ti -1.66 1.18 -1.41; Ti 1.98 -1.40 -1.41; Ti 0.61 -0.43 -3.70; Ti 0.10 3.82 -1.49; Ti -3.56 -1.37 -1.49"}, "saddle of the hop": {"energy_over_the_lowest_site_eV": 0.302, "place": "0.4 Å from a short bridge", "nearest_neighbours_A": "1 Ti at 2.17, 1 Ti at 2.24, 1 Ti at 2.52", "height_over_the_clean_slab's_outermost_atom_A": 1.58, "most_displaced_atom_of_the_slab": "Ti, by 0.30 Å", "adatom's_Hirshfeld_moment_muB_along_the_top_layer's": 0.0, "change_in_the_work_function_eV": -0.05, "adatom's_rough_share_of_the_motion_along_the_path": 0.75, "atoms_around_the_adatom_A": "Co 0.00 0.00 0.00; Ti -1.33 -0.32 -1.68; Ti 1.49 -0.48 -1.60; Ti 0.43 2.01 -1.45; Ti -0.33 -2.88 -1.42; Ti -2.45 2.28 -1.44; Ti 0.04 0.67 -3.77"}, "saddle of the exchange": {"energy_over_the_lowest_site_eV": 0.576, "nearest_neighbours_A": "1 Ti at 2.19, 1 Ti at 2.20, 1 Ti at 2.25, 1 Ti at 2.35, 1 Ti at 2.44", "height_over_the_clean_slab's_outermost_atom_A": 0.55, "most_displaced_atom_of_the_slab": "Ti, by 0.54 Å", "adatom's_Hirshfeld_moment_muB_along_the_top_layer's": 0.0, "change_in_the_work_function_eV": 0.17, "adatom's_rough_share_of_the_motion_along_the_path": 0.53, "atoms_around_the_adatom_A": "Co 0.00 0.00 0.00; Ti -1.19 -1.80 -0.40; Ti 1.31 1.71 -0.40; Ti 1.82 -1.30 -0.24; Ti -1.89 1.33 -0.41; Ti 0.33 -0.24 -2.41; Ti -0.45 2.44 -2.49; Ti -2.46 -0.39 -2.49; Ti 3.19 -0.45 -2.52; Ti 1.49 -2.87 -2.52; Ti 0.01 4.11 -0.43; Ti -3.88 -1.38 -0.43"}, "end of the exchange": {"nearest_neighbours_A": "1 Ti at 2.06, 1 Ti at 2.42, 1 Ti at 2.44", "height_over_the_clean_slab's_outermost_atom_A": -0.32, "most_displaced_atom_of_the_slab": "Ti, by 1.73 Å, with its neighbours 1 Co at 2.06, 1 Ti at 2.72 Å", "place": "in the place of the atom that it pushed out", "adatom's_Hirshfeld_moment_muB_along_the_top_layer's": 0.0, "change_in_the_work_function_eV": -0.33, "atoms_around_the_adatom_A": "Co 0.00 0.00 0.00; Ti -0.73 -0.21 1.92; Ti 1.14 1.21 -1.76; Ti -0.74 -1.45 -1.83; Ti 2.48 0.06 0.42; Ti 0.79 -2.39 0.37; Ti -1.05 2.47 0.33; Ti -1.72 1.23 -1.94; Ti -2.86 0.18 0.27; Ti -1.95 -2.33 0.35; Ti 2.14 -1.47 -1.72; Ti 1.72 2.72 0.30; Ta 0.03 0.02 -4.01; Ti 0.18 3.85 -1.67"}}, "clean_surface": {"work_function_eV": {"PBEsol": 4.32, "r²SCAN+rVV10": 4.11, "RPBE": 3.97}, "top_layer's_d_band_centre_from_the_Fermi_level_eV": {"PBEsol": {"Ti": 1.23}}, "largest_Hirshfeld_moment_of_an_atom_muB": {"PBEsol": 0.16, "r²SCAN+rVV10": 1.31, "RPBE": 0.81}}, "free_atom": {"moment_muB": {"PBEsol": 3.0, "r²SCAN+rVV10": 3.0, "RPBE": 3.0}}, "notes_on_the_results": {"doubts": ["The methods give the adatom unlike spins at its lowest site, with 0.0 μB in PBEsol, 1.5 μB in r²SCAN+rVV10 and 0.5 μB in RPBE."]}, "run_times": ["r²SCAN+rVV10 relaxation of a bulk metal in the DFT code (1 atoms): 12 s on 8 vCPUs (AMD EPYC).", "r²SCAN+rVV10 relaxation of a clean slab (80 atoms): 3,222 s on 16 vCPUs (AMD EPYC).", "PBEsol relaxation of a bulk metal in the DFT code (1 atoms): 8 s on 8 vCPUs (AMD EPYC).", "PBEsol relaxation of a clean slab, 2 runs (80 atoms): 653 to 3,130 s each on 16 vCPUs (AMD EPYC, Intel Xeon).", "search for sites and paths on the learned potential PET-OMat-S v1.0.0 (81 atoms): 698 s on 8 vCPUs (AMD EPYC).", "PBEsol single points that steer the search in the DFT code, 10 runs (81 atoms): 31 to 108 s each on one H100.", "search for sites and paths on the learned potential PET-OMat-S v1.0.0, corrected to the DFT points so far, 4 runs (81 atoms): 211 to 381 s each on 8 vCPUs (AMD EPYC, Intel Xeon).", "PBEsol points that settle a minimum, and its search for lower states, in the DFT code, 2 runs (81 atoms): 87 to 109 s each on one H100.", "PBEsol points that settle a saddle, and its search for lower states, in the DFT code, 2 runs (81 atoms): 94 to 108 s each on one H100.", "PBEsol single point of a clean slab, with the search for lower states, in the DFT code (80 atoms): 2,446 s on 16 vCPUs (Intel Xeon 6975P-C).", "PBEsol states of a free atom in the DFT code (1 atoms): 26 s on 8 vCPUs (AMD EPYC).", "PBEsol single points for the adatom's vibrations in the DFT code, 2 runs (81 atoms): 28 to 46 s each on one H100.", "r²SCAN+rVV10 single point of a clean slab, with the search for lower states, in the DFT code (80 atoms): 48 s on one H100.", "r²SCAN+rVV10 states of a free atom in the DFT code (1 atoms): 152 s on 8 vCPUs (AMD EPYC).", "r²SCAN+rVV10 points that settle a minimum, and its search for lower states, in the DFT code (81 atoms): 150 s on one H100.", "r²SCAN+rVV10 points that settle a saddle, and its search for lower states, in the DFT code, 2 runs (81 atoms): 164 to 183 s each on one H100.", "RPBE relaxation of a bulk metal in the DFT code (1 atoms): 9 s on 8 vCPUs (AMD EPYC).", "RPBE relaxation of a clean slab, 2 runs (80 atoms): 335 to 713 s each on 16 vCPUs (AMD EPYC).", "RPBE single point of a clean slab, with the search for lower states, in the DFT code (80 atoms): 927 s on 16 vCPUs (Intel Xeon).", "RPBE states of a free atom in the DFT code (1 atoms): 30 s on 8 vCPUs (AMD EPYC).", "RPBE points that settle a minimum, and its search for lower states, in the DFT code (81 atoms): 115 s on one H100.", "RPBE points that settle a saddle, and its search for lower states, in the DFT code, 2 runs (81 atoms): 81 to 147 s each on one H100."]}